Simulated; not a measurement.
{"title": "an adsorbed CuF taking F from the terrace, and leaving as CuF₂, on Cu(111) with 1 F on the cell's terrace", "sort": "a metal adatom's uptake of a ligand, and its desorption", "process": "chemical etching, by neutral molecules or atoms in a vacuum, with no ions, light or solvent", "equation": "*CuF + *F → CuF₂(g)", "notation": "A star marks an atom or group that is bound to the metal, and (g) one molecule in the gas. The adatom is written with every ligand that touches it, whether or not that also touches the terrace.", "surface": "Cu(111), with one Cu adatom as *CuF, and 1 further F on the terrace in each cell (1.1 per nm²). A learned potential relaxed 240 arrangements, and DFT 3 of the lowest that have just those ligands on the adatom, a further F near it and a whole terrace. The lowest that kept those ligands and the terrace in DFT is used, and another form may be lower.", "series": [{"series": "A metal's adatom takes a ligand from the terrace and desorbs (the element that it takes: F; the atoms of that element that it already has: 1; its other ligands, which are O atoms: 0; the atoms of that element on the cell's terrace: 1)", "what_changes": "the metal and its face", "here": "Cu on Cu(111)"}, {"series": "A metal's adatom takes a ligand from the terrace and desorbs (the metal and its face: Cu on Cu(111); the atoms of that element that it already has: 1; its other ligands, which are O atoms: 0; the atoms of that element on the cell's terrace: 1)", "what_changes": "the element that it takes", "here": "F"}, {"series": "A metal's adatom takes a ligand from the terrace and desorbs (the metal and its face: Cu on Cu(111); the element that it takes: F; its other ligands, which are O atoms: 0; the atoms of that element on the cell's terrace: 1)", "what_changes": "the atoms of that element that it already has", "here": 1}, {"series": "A metal's adatom takes a ligand from the terrace and desorbs (the metal and its face: Cu on Cu(111); the element that it takes: F; the atoms of that element that it already has: 1; its other ligands, which are O atoms: 0)", "what_changes": "the atoms of that element on the cell's terrace", "here": 1}], "method": {"slab": "The slab was cut from the bulk crystal, with 4 atomic layers. The lowest 2 are held at the bulk's places. For this record DFT relaxed all but the 32 held atoms of the slab's 67 (Cu₆₅F₂), in a periodic cell of 10.07 by 10.07 Å at 120° (0.88 nm²) that is 20 Å high.", "dft": "Plane-wave PAW DFT, with a cutoff of 570 eV (around which the plane waves fade out), a 4×4 mesh of k-points shifted from Γ by 0.5 and 0.5 of a step, Gaussian smearing of 0.2 eV and a dipole correction. Each gas is one molecule in a box, at the same cutoff. Structures were converged on r²SCAN+rVV10's own forces, to 0.03 eV/Å unless a doubt says otherwise, by our optimiser, in which a learned potential only chooses the next point. Each energy is then a single point with a search for lower electronic states, magnetic ones included. The values in rev-vdW-DF2 and RPBE are such single points on r²SCAN+rVV10's structures, and not those methods' own minima or saddles. RPBE has no dispersion term, so can put a state that dispersion binds, as it does a large adsorbed molecule, far too high.", "search": "Paths were searched with the potential PET-MAD (PET-MAD-S 1.6, learned from r²SCAN without spin), with D3(BJ) added. From 2 choices of reacting atoms it relaxed 95 poses with the bonds half made, tried to climb from 3 of them to saddles, and drove the bonds from 10 other starts, and found 10 paths, repeats included. The choices were of these sorts: with F pulled along the terrace; with F pulled off the terrace. 4 of the lowest paths were then tried in DFT. The record gives the lowest, preferring those without side reactions. Each saddle has a negative curvature in DFT, and was followed down on both sides. A lower path, or another reaction altogether, may exist. Beside those counts, a second search from 22 new starts, with another learned potential, offered DFT two further paths. The path that is given came from it. The path leaves out a move of over 1 Å on the terrace. So a learned potential tried 250 hops, turns and uptakes, in search of a whole route, with any minima that the terrace's symmetry or an exchange of like atoms relates taken as one. DFT sized 1 route, by a few steps of relaxation at new minima, and across the proposed modes of new saddles.", "zero_point_terms": "They are harmonic, from the vibrations of 9 atoms at and around the reacting bonds, with all the others held.", "warnings": "The optimiser's points go through the program's interface for dynamics, which can warn of a trajectory's energy whenever the search jumps to an unrelated structure. A real change of electronic state at a given structure shows against its single point, and is then listed as a doubt."}, "known_errors": ["This sort of step hasn't been checked against measurements. In a related check of 14 measured bonds of H, O, Cl and I atoms to metals, r²SCAN+rVV10 overbound by a mean 12% (28% in the four with a halogen), where RPBE erred by 5%.", "In 25 such steps whose site and path were searched again, from other seeds and harder, the barrier moved by a mean 0.09 eV (16%). It fell by 0.1 to 0.2 eV in four, and rose by 0.1 to 0.5 eV in six. ", "Energies are electronic ones, extrapolated to no smearing, with no zero-point, thermal or entropy terms and no spin–orbit coupling. They hold for this slab and coverage, and the slab's size wasn't varied for this case.", "The adatom stands for one that a step edge, an ion or earlier etching has supplied, and the cost of making it isn't included. Real metals often etch through a thicker reacted layer, or as dimers and trimers, which weren't calculated."], "doubts": ["The leaving molecule has an open shell, for which semilocal DFT without spin–orbit coupling is less sure. That bears only on the energies to the gas."], "reacting_bonds": {"mechanism_searched": "The adatom binds one more F, which may also stay bound to the terrace. The path ends at the adsorbed CuF₂, if that has a minimum, and the desorption is then given only as an energy.", "bonds_to_form": ["Cu65–F67"], "bonds_free_to_break_or_stay": ["Cu58–F67", "Cu57–F67", "Cu62–F67"]}, "outcome": "One saddle was found on the path. The step's largest rise is from the path's end to the products apart. The barrier counts from before a move of 2.5 Å to the path's start, whose own saddle wasn't located. At the path's end the new ligand is on 1 terrace atom.", "values": [{"quantity": "barrier", "definition": "The energy of the saddle less that of the surface before the step. The path itself starts 0.16 eV above the latter, and no saddle between those two was converged.", "eV": {"r²SCAN+rVV10": 0.26, "rev-vdW-DF2": 0.22, "RPBE": 0.21}, "agreement": "The slab's 2 methods with dispersion span 0.04 eV, or 15% of r²SCAN+rVV10's value.", "zero_point_term_to_add_eV": {"r²SCAN+rVV10": -0.02}}, {"quantity": "reverse barrier", "definition": "The energy of the saddle less that of the path's end.", "eV": {"r²SCAN+rVV10": 0.58, "rev-vdW-DF2": 0.59, "RPBE": 0.65}, "agreement": "The slab's 2 methods with dispersion span 0.01 eV, or 2% of r²SCAN+rVV10's value.", "zero_point_term_to_add_eV": {"r²SCAN+rVV10": -0.03}}, {"quantity": "largest rise", "definition": "Each method's own largest rise from one state to a later one, between the reactants and the products, among the states that it calculated. In r²SCAN+rVV10 it's from the path's end to the products apart.", "eV": {"r²SCAN+rVV10": 3.16, "rev-vdW-DF2": 2.76, "RPBE": 1.88}, "agreement": "The slab's 2 methods with dispersion span 0.40 eV, or 13% of r²SCAN+rVV10's value.", "zero_point_term_to_add_eV": {"r²SCAN+rVV10": -0.02}}, {"quantity": "reaction energy", "definition": "The energy of the products apart less that of the surface before the step. It's negative where the step releases energy. The surface after was relaxed from this path's end, and may not be in its lowest form.", "eV": {"r²SCAN+rVV10": 2.84, "rev-vdW-DF2": 2.39, "RPBE": 1.44}, "agreement": "The slab's 2 methods with dispersion agree on the sign, and span 0.45 eV, or 16% of r²SCAN+rVV10's value. RPBE, without dispersion, has the same sign as r²SCAN+rVV10.", "zero_point_term_to_add_eV": {"r²SCAN+rVV10": -0.01}}, {"quantity": "reaction energy before anything leaves", "definition": "The energy of the path's end less that of the surface before the step. The path's end may not be the adsorbed product's lowest form.", "eV": {"r²SCAN+rVV10": -0.32, "rev-vdW-DF2": -0.37, "RPBE": -0.44}, "agreement": "The slab's 2 methods with dispersion agree on the sign, and span 0.05 eV, or 16% of r²SCAN+rVV10's value. RPBE, without dispersion, has the same sign as r²SCAN+rVV10.", "zero_point_term_to_add_eV": {"r²SCAN+rVV10": 0.01}}, {"quantity": "desorption energy of what leaves", "definition": "The energy of the products apart less that of the path's end. It includes the surface's relaxation afterwards, and no barrier to it was searched for. The path's end may not be the adsorbed product's lowest form.", "eV": {"r²SCAN+rVV10": 3.16, "rev-vdW-DF2": 2.76, "RPBE": 1.88}, "agreement": "The slab's 2 methods with dispersion agree on the sign, and span 0.40 eV, or 13% of r²SCAN+rVV10's value. RPBE, without dispersion, has the same sign as r²SCAN+rVV10.", "zero_point_term_to_add_eV": {"r²SCAN+rVV10": -0.02}}], "rate_constants": {"about": "log₁₀ of rates in s⁻¹ over one saddle at one site, by harmonic transition-state theory. Each takes its method's energies, and r²SCAN+rVV10's quantum vibrations of the atoms that the zero-point terms cover, with those under 50 cm⁻¹ raised to that. The spread is that of the methods with dispersion. It isn't the whole error, since tunnelling, other paths, anharmonic motion and the other atoms' entropy are left out. None is given where a barrier is too low for the theory, or from a molecule that the method binds by under 3kT. They haven't been checked against measurements, and aren't rates of growth or etching.", "tables": [{"of": "From the surface before the step over the saddle. The products lie above this saddle, so the whole step can be far slower.", "rates": [{"celsius": 25, "log10_per_second": {"r²SCAN+rVV10": 8.5, "rev-vdW-DF2": 9.2, "RPBE": 9.3}, "spread_in_decades": 0.7}, {"celsius": 250, "log10_per_second": {"r²SCAN+rVV10": 10.4, "rev-vdW-DF2": 10.8, "RPBE": 10.9}, "spread_in_decades": 0.4}, {"celsius": 600, "log10_per_second": {"r²SCAN+rVV10": 11.4, "rev-vdW-DF2": 11.6, "RPBE": 11.7}, "spread_in_decades": 0.2}]}, {"of": "Backwards from the path's end over the saddle.", "rates": [{"celsius": 25, "log10_per_second": {"r²SCAN+rVV10": 3.2, "rev-vdW-DF2": 3.1, "RPBE": 2.1}, "spread_in_decades": 0.1}, {"celsius": 250, "log10_per_second": {"r²SCAN+rVV10": 7.4, "rev-vdW-DF2": 7.3, "RPBE": 6.7}, "spread_in_decades": 0.1}, {"celsius": 600, "log10_per_second": {"r²SCAN+rVV10": 9.6, "rev-vdW-DF2": 9.6, "RPBE": 9.2}, "spread_in_decades": 0.0}]}]}, "notes": ["A separate search found no form of the adsorbed product that lies more than 0.05 eV below the path's end in r²SCAN+rVV10."], "states": {"about": "All of these are r²SCAN+rVV10's, unless a key names another method. An atom's number is its place in the cell, and a bonded neighbour is any atom within about 1.3 times the sum of the covalent radii, which at a saddle can be a mere contact. Energies count from the surface before the step, with any arriving gas far away. An imaginary wavenumber is from DFT's curvature along a direction that the optimiser's model gave, so its size is a lower limit. Atoms' moments are Hirshfeld's. Where a molecule has no bound empty level, its LUMO is a state of its box. A d band's centre is taken from 10 eV below the Fermi level to 5 eV above. The dipole is the whole cell's, and is positive where its positive end is on top.", "in_order": [{"state": "the surface before the step", "is": "a minimum", "energy_eV": 0.0, "lengths_Å": {"Cu65–F67": 4.15, "Cu58–F67": 2.04, "Cu57–F67": 2.05, "Cu62–F67": 2.06}, "bonded_neighbours_Å": {"Cu57": "F67 2.05, 9 Cu at 2.46 to 2.65", "Cu58": "F67 2.04, 9 Cu at 2.44 to 2.65", "Cu62": "F67 2.06, 9 Cu at 2.45 to 2.63", "Cu65": "F66 1.91, Cu53 2.32, Cu49 2.32, Cu52 2.49", "F67": "Cu58 2.04, Cu57 2.05, Cu62 2.06"}, "bader_charges_e": {"Cu57": 0.19, "Cu58": 0.21, "Cu62": 0.19, "Cu65": 0.36, "F67": -0.71}, "work_function_eV": 5.19, "d_band_centres_from_the_fermi_level_eV": {"Cu57": -2.61, "Cu58": -2.57, "Cu62": -2.6, "Cu65": -1.99}, "dipole_e_Å": -0.12}, {"state": "the path's start", "is": "a minimum", "energy_eV": 0.16, "lengths_Å": {"Cu65–F67": 2.84, "Cu58–F67": 3.33, "Cu57–F67": 2.02, "Cu62–F67": 4.08}, "other_bonds_since_the_reactants": "Cu53–F67 and Cu56–F67 formed"}, {"state": "the saddle", "is": "a saddle", "energy_eV": 0.26, "lengths_Å": {"Cu65–F67": 2.12, "Cu58–F67": 3.65, "Cu57–F67": 2.61, "Cu62–F67": 4.65}, "angles_deg": {"Cu58–F67–Cu65": 85, "Cu57–F67–Cu65": 124, "Cu62–F67–Cu65": 117}, "imaginary_wavenumber_per_cm": 73, "bonded_neighbours_Å": {"Cu57": "9 Cu at 2.46 to 2.59", "Cu58": "9 Cu at 2.47 to 2.56", "Cu62": "9 Cu at 2.49 to 2.52", "Cu65": "F66 1.95, F67 2.12, Cu53 2.34, Cu49 2.35, Cu52 2.48", "F67": "Cu56 2.06, Cu65 2.12, Cu53 2.22"}, "bader_charges_e": {"Cu57": 0.07, "Cu58": 0.0, "Cu62": -0.01, "Cu65": 0.53, "F67": -0.73}, "work_function_eV": 5.25, "dipole_e_Å": -0.15, "other_bonds_since_the_reactants": "Cu53–F67 and Cu56–F67 formed"}, {"state": "the path's end", "is": "a minimum", "energy_eV": -0.32, "lengths_Å": {"Cu65–F67": 1.8, "Cu58–F67": 5.21, "Cu57–F67": 4.72, "Cu62–F67": 5.17}, "bonded_neighbours_Å": {"Cu57": "9 Cu at 2.48 to 2.52", "Cu58": "9 Cu at 2.48 to 2.55", "Cu62": "9 Cu at 2.49 to 2.51", "Cu65": "F67 1.80, F66 1.81, Cu49 2.46, Cu53 2.47", "F67": "Cu65 1.80, Cu52 2.05"}, "bader_charges_e": {"Cu57": -0.02, "Cu58": 0.0, "Cu62": -0.02, "Cu65": 0.76, "F67": -0.7}, "work_function_eV": 5.14, "dipole_e_Å": -0.1, "other_bonds_since_the_reactants": "Cu52–F67 formed"}, {"state": "the surface after the step", "is": "a minimum", "bonded_neighbours_Å": {"Cu57": "9 Cu at 2.50 to 2.52", "Cu58": "9 Cu at 2.50 to 2.52", "Cu62": "9 Cu at 2.50 to 2.52"}, "bader_charges_e": {"Cu57": -0.03, "Cu58": -0.03, "Cu62": -0.03}, "work_function_eV": 4.93, "dipole_e_Å": 0.0}, {"state": "the leaving gas", "is": "a molecule of CuF₂", "lengths_Å": {"Cu65–F67": 1.7}, "bonded_neighbours_Å": {"Cu65": "F66 1.70, F67 1.70", "F67": "Cu65 1.70"}, "bader_charges_e": {"Cu65": 1.2, "F67": -0.6}, "moments_muB": {"molecule": 1.0, "Cu65": 0.65, "F66": 0.18, "F67": 0.18}, "homo_lumo_gap_eV": {"r²SCAN+rVV10": 0.78}}]}, "structures": {"about": "Positions in Å of the reacting groups and the atoms that hold them, with the vacuum along +z. The minima and saddles are r²SCAN+rVV10's. The slab is periodic in its plane, so two bonded atoms may be printed a cell apart.", "the path's start": "Cu49 -0.10 5.81 12.01; Cu52 1.22 3.65 12.20; Cu53 2.53 5.82 12.06; Cu54 1.25 7.98 12.33; Cu56 3.78 3.57 12.19; Cu57 5.10 5.86 12.18; Cu58 3.80 8.04 12.11; Cu62 6.30 8.03 12.13; Cu65 1.10 5.43 13.92; F66 1.31 7.31 14.25; F67 3.90 5.06 13.60", "the saddle": "Cu49 -0.09 5.79 12.07; Cu52 1.21 3.63 12.15; Cu53 2.58 5.84 12.01; Cu54 1.25 7.98 12.32; Cu56 3.78 3.60 12.23; Cu57 5.07 5.84 12.14; Cu58 3.80 8.03 12.11; Cu62 6.29 8.01 12.14; Cu65 1.30 5.37 13.91; F66 1.22 7.29 14.19; F67 3.36 4.83 13.83", "the path's end": "Cu49 -0.05 5.82 12.07; Cu52 1.25 3.64 12.25; Cu53 2.55 5.82 12.08; Cu54 1.25 8.00 12.25; Cu56 3.79 3.63 12.12; Cu57 5.04 5.82 12.13; Cu58 3.79 8.00 12.13; Cu62 6.29 8.00 12.13; Cu65 1.24 5.79 14.17; F66 1.22 7.60 14.27; F67 1.25 3.99 14.27"}, "run_times": ["search for an adatom's site with the learned potential PET-MAD and D3(BJ), 2 runs (67 atoms): 530 to 675 s each on 16 vCPUs (AMD EPYC).", "r²SCAN+rVV10 relaxation, with the learned potential PET-MAD choosing the steps, 7 runs (64 to 67 atoms): 119 to 361 s each on 16 vCPUs (AMD EPYC, Intel Xeon).", "r²SCAN+rVV10 single point, with a search for lower electronic states, 10 runs (64 to 67 atoms): 472 to 1,091 s each on 16 vCPUs (AMD EPYC, Intel Xeon).", "r²SCAN+rVV10 relaxations of a molecule in the DFT code, from several shapes and spins (3 atoms): 3,458 s on 8 vCPUs (Intel Xeon).", "search for the step's paths with the learned potential PET-MAD and D3(BJ) (67 atoms): 1,091 s on 16 vCPUs (AMD EPYC).", "starts for a second search with the learned potential PET-MAD and D3(BJ) (67 atoms): 358 s on 8 vCPUs (AMD EPYC).", "searches for saddles and their ends with a learned potential, and not DFT, 6 runs (67 atoms): 35 to 92 s each on one shared H100.", "single points on a second search's paths with the learned potential PET-MAD and D3(BJ) (67 atoms): 34 s on 4 vCPUs (Intel Xeon).", "r²SCAN+rVV10 search for saddles and their ends in the DFT code, with the learned potential PET-MAD choosing the steps (67 atoms): 2,662 s on 16 vCPUs (AMD EPYC).", "r²SCAN+rVV10 relaxation of a molecule in the DFT code, with the learned potential PET-MAD choosing the steps, 2 runs (3 atoms): 106 to 293 s each on 8 vCPUs (AMD EPYC).", "r²SCAN+rVV10 single point of a molecule in the DFT code, with a search for lower electronic states, 2 runs (3 atoms): 91 to 201 s each on 8 vCPUs (AMD EPYC).", "rev-vdW-DF2 single point of a molecule in the DFT code, with a search for lower electronic states (3 atoms): 80 s on 8 vCPUs (AMD EPYC).", "RPBE single point of a molecule in the DFT code, with a search for lower electronic states (3 atoms): 61 s on 8 vCPUs (AMD EPYC).", "rev-vdW-DF2 single point, with a search for lower electronic states, 2 runs (67 atoms): 361 to 545 s each on 16 vCPUs (Intel Xeon).", "RPBE single point, with a search for lower electronic states, 2 runs (67 atoms): 348 to 472 s each on 16 vCPUs (AMD EPYC).", "rev-vdW-DF2 single points on 3 structures in the DFT code, with a search for lower electronic states (67 atoms): 1,026 s on 16 vCPUs (Intel Xeon).", "RPBE single points on 3 structures in the DFT code, with a search for lower electronic states (67 atoms): 877 s on 16 vCPUs (Intel Xeon).", "r²SCAN+rVV10 force constants by finite differences in the DFT code, 4 runs (64 to 67 atoms): 844 to 1,978 s each on 16 vCPUs (AMD EPYC, Intel Xeon).", "r²SCAN+rVV10 force constants by finite differences in the DFT code (3 atoms): 835 s on 8 vCPUs (AMD EPYC).", "relaxations with a learned potential, and not DFT (67 atoms): 1 s on one shared H100.", "r²SCAN+rVV10 rough relaxation of a proposed saddle across its mode in the DFT code, with the learned potential PET-MAD choosing the steps, 3 runs (67 atoms): 93 to 131 s each on 16 vCPUs (AMD EPYC, Intel Xeon).", "r²SCAN+rVV10 rough relaxation of a proposed minimum in the DFT code, with the learned potential PET-MAD choosing the steps, 2 runs (67 atoms): 95 to 131 s each on 16 vCPUs (AMD EPYC, Intel Xeon)."]}